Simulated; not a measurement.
{"formula": "Pb(OH)Cl", "space_group": "Pnma", "property": "phonon spectrum", "method": {"name": "harmonic phonons by finite displacements in r²SCAN", "program": "The DFT code for the forces and phonopy 4.13 for the interpolation, with our own scripts for the force constants and sums", "known_error": "In our tests of r²SCAN on insulators without moments, the highest optical frequency at Γ, without any longitudinal shift, was typically 1.3% from the measured one (91 crystals) and the entropy at 298 K 1.2% (62), with nine in ten within about 6 and 4%, but one soft polar mode was 30% too low."}, "notes": ["The force constants are from frozen waves at 9 distinct wavevectors, on a superlattice that is at least 16 Å across.", "The LO–TO splitting is from Born charges and ε∞ found by perturbation theory with r²SCAN.", "The optical frequencies at Γ are without the shift of the longitudinal modes.", "The sums over the modes are given whether or not the crystal survives to each temperature, and leave out anharmonicity and thermal expansion.", "An instability between the calculated wavevectors could be missed, as could a weak one to a uniform strain.", "The Debye temperature is that of a Debye spectrum with the same mean frequency, and can lie far from the usual one, which rests on the sound waves.", "The dispersion's lines are in the reciprocal axes of the conventional cell, and run from Γ up to the wave that doubles the primitive cell. A point with * is interpolated, which is least sure for the lowest branches, and can make a real mode imaginary. At ζ = 0 the longitudinal modes have their shift for that direction.", "Wavevectors q are in the reciprocal axes of the conventional cell.", "The vibrations are calculated without spin–orbit coupling, which can shift them with such heavy atoms.", "The remaining notes are on the crystal's structure and ground state.", "The gap in r²SCAN is typically 20 to 30% too narrow, by our tests.", "With spin–orbit coupling a gap in r²SCAN is usually too narrow, so it needn't be nearer the real one than the gap without."], "structure": {"cell": {"a": 7.146, "b": 4.05, "c": 9.735}, "sites": [["Pb", "4c", 0.2056, 0.25, 0.0846], ["O", "4c", 0.3746, 0.25, 0.4594], ["H", "4c", 0.291, 0.25, 0.3814], ["Cl", "4c", 0.4371, 0.25, 0.8219]], "relaxed_in": "r²SCAN", "starting_structure": "a measured one from the Crystallography Open Database"}, "values": {"has_imaginary_modes": false, "highest_frequency_cm-1": 3752, "optical_frequencies_at_gamma_cm-1": [15, 30, 31, 51, 54, 62, 65, 72, 78, 82, 88, 94, 96, 99, 103, 112, 114, 119, 120, 123, 162, 234, 235, 280, 284, 285, 289, 289, 290, 327, 329, 333, 337, 569, 575, 580, 585, 664, 666, 688, 698, 3745, 3747, 3749, 3750], "highest_longitudinal_frequency_at_gamma_cm-1": 3752, "frequencies_at_zone_boundary_cm-1": {"q = (0, 0, 1/2)": [13, 13, 21, 21, 45, 45, 50, 50, 52, 52, 80, 80, 94, 94, 96, 96, 103, 103, 114, 114, 124, 124, 165, 165, 234, 234, 284, 284, 286, 286, 289, 289, 330, 330, 342, 342, 572, 572, 583, 583, 666, 666, 696, 696, 3747, 3747, 3751, 3751], "q = (0, 1/2, 1/2)": [21, 21, 28, 28, 56, 56, 59, 59, 88, 88, 96, 96, 98, 98, 106, 106, 110, 110, 112, 112, 127, 127, 130, 130, 240, 240, 242, 242, 269, 269, 274, 274, 341, 341, 348, 348, 599, 599, 637, 637, 670, 670, 671, 671, 3745, 3745, 3746, 3746], "q = (1/2, 0, 0)": [22, 22, 27, 27, 39, 39, 52, 52, 59, 59, 78, 78, 80, 80, 93, 93, 108, 108, 114, 114, 120, 120, 164, 164, 232, 232, 283, 283, 290, 290, 293, 293, 326, 326, 341, 341, 573, 573, 583, 583, 674, 674, 688, 688, 3747, 3747, 3751, 3751], "q = (1/2, 0, 1/2)": [22, 22, 32, 32, 42, 42, 52, 52, 59, 59, 84, 84, 86, 86, 89, 89, 105, 105, 110, 110, 119, 119, 166, 166, 232, 232, 285, 285, 288, 288, 290, 290, 329, 329, 337, 337, 573, 573, 584, 584, 674, 674, 686, 686, 3748, 3748, 3750, 3750], "q = (0, 1/2, 0)": [22, 22, 28, 28, 53, 53, 62, 62, 89, 89, 94, 94, 94, 94, 105, 105, 111, 111, 116, 116, 127, 127, 130, 130, 240, 240, 242, 242, 269, 269, 274, 274, 341, 341, 347, 347, 600, 600, 637, 637, 669, 669, 672, 672, 3745, 3745, 3746, 3746], "q = (1/2, 1/2, 1/2)": [26, 26, 26, 26, 57, 57, 57, 57, 92, 92, 92, 92, 101, 101, 101, 101, 115, 115, 115, 115, 126, 126, 126, 126, 239, 239, 239, 239, 269, 269, 269, 269, 345, 345, 345, 345, 616, 616, 616, 616, 670, 670, 670, 670, 3746, 3746, 3746, 3746], "q = (1/2, 1/2, 0)": [26, 26, 26, 26, 57, 57, 57, 57, 94, 94, 94, 94, 102, 102, 102, 102, 115, 115, 115, 115, 123, 123, 123, 123, 239, 239, 239, 239, 269, 269, 269, 269, 345, 345, 345, 345, 616, 616, 616, 616, 671, 671, 671, 671, 3746, 3746, 3746, 3746]}, "dispersion_cm-1": {"(ζ, 0, 0)": {"ζ = 0": [0, 0, 0, 15, 30, 31, 51, 54, 62, 66, 72, 78, 82, 87, 94, 99, 103, 112, 114, 115, 119, 123, 162, 169, 234, 235, 284, 285, 289, 289, 290, 292, 327, 329, 333, 362, 569, 575, 580, 585, 664, 680, 688, 698, 3745, 3747, 3750, 3752], "ζ = 1/4*": [15, 15, 17, 31, 33, 34, 51, 54, 59, 62, 74, 78, 80, 89, 89, 97, 108, 110, 111, 114, 118, 123, 163, 167, 233, 233, 283, 285, 289, 290, 291, 292, 327, 327, 336, 353, 570, 575, 582, 584, 667, 682, 683, 695, 3746, 3747, 3750, 3752], "ζ = 1/2": [22, 22, 27, 27, 39, 39, 52, 52, 59, 59, 78, 78, 80, 80, 93, 93, 108, 108, 114, 114, 120, 120, 164, 164, 232, 232, 283, 283, 290, 290, 293, 293, 326, 326, 341, 341, 573, 573, 583, 583, 674, 674, 688, 688, 3747, 3747, 3751, 3751]}, "(0, ζ, 0)": {"ζ = 0": [0, 0, 0, 15, 30, 31, 51, 54, 62, 65, 78, 82, 87, 94, 95, 99, 103, 112, 114, 119, 120, 123, 147, 162, 234, 280, 284, 285, 289, 289, 290, 296, 327, 329, 333, 337, 575, 580, 585, 626, 664, 666, 688, 698, 3745, 3747, 3749, 3750], "ζ = 1/4*": [17, 24, 27, 36, 42, 50, 53, 56, 69, 82, 87, 93, 93, 98, 99, 100, 103, 104, 114, 118, 122, 126, 131, 134, 239, 245, 257, 266, 271, 284, 292, 294, 335, 336, 341, 345, 587, 596, 612, 631, 667, 668, 678, 687, 3745, 3746, 3746, 3748], "ζ = 1/2": [22, 22, 28, 28, 53, 53, 62, 62, 89, 89, 94, 94, 94, 94, 105, 105, 111, 111, 116, 116, 127, 127, 130, 130, 240, 240, 242, 242, 269, 269, 274, 274, 341, 341, 347, 347, 600, 600, 637, 637, 669, 669, 672, 672, 3745, 3745, 3746, 3746]}, "(0, 0, ζ)": {"ζ = 0": [0, 0, 0, 15, 30, 31, 51, 54, 62, 65, 72, 82, 87, 94, 95, 99, 103, 112, 114, 119, 120, 123, 162, 168, 234, 235, 280, 284, 285, 289, 290, 291, 327, 333, 337, 348, 569, 575, 580, 585, 664, 666, 695, 698, 3745, 3749, 3750, 3751], "ζ = 1/4*": [8, 12, 14, 24, 27, 38, 52, 54, 59, 60, 74, 85, 86, 95, 95, 98, 102, 110, 114, 115, 121, 125, 163, 167, 234, 234, 282, 284, 285, 289, 290, 290, 328, 332, 338, 346, 570, 574, 581, 584, 665, 666, 695, 698, 3746, 3748, 3750, 3751], "ζ = 1/2": [13, 13, 21, 21, 45, 45, 50, 50, 52, 52, 80, 80, 94, 94, 96, 96, 103, 103, 114, 114, 124, 124, 165, 165, 234, 234, 284, 284, 286, 286, 289, 289, 330, 330, 342, 342, 572, 572, 583, 583, 666, 666, 696, 696, 3747, 3747, 3751, 3751]}}, "density_of_states": {"bin_width_cm-1": 200, "percent_of_modes": [50, 25, 5, 12, 0, 0, 0, 0, 0, 0, 0, 0, 0, 0, 0, 0, 0, 0, 8]}, "mean_frequency_cm-1": 533, "mean_frequency_by_element_cm-1": {"Pb": 67, "O": 365, "H": 1586, "Cl": 113}, "debye_temperature_of_the_mean_frequency_K": 1022, "widest_gap_cm-1": 3047, "branch_groups": [{"branches": 24, "range_cm-1": [0, 169], "kinetic_energy_percent": {"Cl": 48, "Pb": 48}}, {"branches": 8, "range_cm-1": [231, 303], "kinetic_energy_percent": {"O": 86}}, {"branches": 4, "range_cm-1": [326, 362], "kinetic_energy_percent": {"O": 88}}, {"branches": 4, "range_cm-1": [569, 637], "kinetic_energy_percent": {"H": 93}}, {"branches": 4, "range_cm-1": [665, 698], "kinetic_energy_percent": {"H": 89, "O": 10}}, {"branches": 4, "range_cm-1": [3745, 3752], "kinetic_energy_percent": {"H": 94}}], "zero_point_energy_meV_per_atom": 99.1, "vibrational_free_energy_meV_per_atom": {"50 K": 98, "100 K": 93, "200 K": 73, "298 K": 45, "600 K": -77, "1000 K": -293}, "vibrational_entropy_J_per_K_mol_atoms": {"50 K": 6.1, "100 K": 13.3, "200 K": 23.8, "298 K": 31.1, "600 K": 45.7, "1000 K": 57.1}, "isochoric_heat_capacity_J_per_K_mol_atoms": {"50 K": 8.0, "100 K": 12.7, "200 K": 17.3, "298 K": 19.6, "600 K": 21.9, "1000 K": 22.8}, "isochoric_specific_heat_at_298_K_J_per_g_K": 0.301, "mean_on_site_force_constant_N_per_m": {"Pb": 94, "O": 346, "H": 277, "Cl": 30}, "rms_displacement_along_one_axis_at_298_K_Å": {"Pb": 0.153, "O": 0.136, "H": 0.241, "Cl": 0.155}, "rms_displacement_along_one_axis_at_0_K_Å": {"Pb": 0.043, "O": 0.066, "H": 0.155, "Cl": 0.068}, "rms_displacement_by_axis_at_298_K_Å": {"Pb": {"a": 0.147, "b": 0.138, "c": 0.174}, "O": {"a": 0.13, "b": 0.139, "c": 0.141}, "H": {"a": 0.218, "b": 0.307, "c": 0.183}, "Cl": {"a": 0.145, "b": 0.159, "c": 0.159}}}, "measured": ["Measured: highest zone-centre phonon 3506 cm⁻¹ (Raman microscopy)."], "ground_state": {"method": "r²SCAN", "program": "dft", "energy_above_hull_meV_per_atom": 0, "magnetic_order": "none"}, "notes_on_the_results": {"notes": ["The zone's boundary is listed only where a wave doubles the cell. The softest mode there has 89% of its kinetic energy on Pb, and moves the atoms mostly along b."]}, "run_times": {"this_property": ["r²SCAN single point, 17 runs (16 atoms, 48 k-points): 14 to 23 s each on 4 vCPUs (AMD EPYC), summing to 5.0 min.", "r²SCAN single point, 72 runs: from 8 s (32 atoms, 24 k-points) to 30 s (64 atoms, 12 k-points) on 16 vCPUs, summing to 18 min.", "r²SCAN DFPT permittivity and Born charges with their ground state (16 atoms, 36 k-points, further k-points of its own for the field's response): 11 s on 16 vCPUs (AMD EPYC).", "phonopy, phonon spectrum and thermal properties from given force constants (16 atoms): 3 s on 4 vCPUs (AMD EPYC).", "phonopy, phonon density of states from given force constants (16 atoms): 3 s on 4 vCPUs (AMD EPYC).", "phonopy, phonon dispersion from given force constants (16 atoms): 1 s on 4 vCPUs (AMD EPYC).", "Together these used 5.2 vCPU-hours."]}}